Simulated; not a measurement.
{"formula": "GeB4O7", "space_group": "Pmn2_1", "property": "infrared spectrum", "method": {"name": "r²SCAN, from the harmonic vibrations at Γ and the Born charges", "program": "dft", "known_error": "In our tests of r²SCAN on 200 measured infrared and Raman lines of 41 crystals, half of the frequencies were within 1.6% and nine in ten within 7%, soft ones worst, but no intensity was compared with a measurement."}, "notes": ["By symmetry, the optical modes are 17A2, seen in Raman spectra alone; and 18A1 + 16B1 + 18B2, seen in both Raman and infrared spectra.", "Only a few kinds of bond are examined in naming a mode's motion, so it may also stretch others.", "The lines are at their harmonic, transverse frequencies. Stability away from Γ wasn't calculated. Intensities are areas, averaged over directions and for a mole of the formula as it's written. A relative one has the largest as 100, and is null where symmetry forbids the line. Brackets give the direction of the field that is absorbed. Only the main shares of the kinetic energy are given.", "The remaining notes are on the crystal's structure and ground state.", "The gap in r²SCAN is typically 20 to 30% too narrow, by our tests."], "caution": "Some of these results are doubtful; see the notes after them.", "structure": {"cell": {"a": 10.705, "b": 4.404, "c": 4.212}, "sites": [["Ge", "2a", 0, 0.1745, 0], ["B", "4b", 0.1227, 0.6724, 0.3801], ["B", "4b", 0.2496, 0.8264, 0.8468], ["O", "2a", 0, 0.7861, 0.2727], ["O", "4b", 0.135, 0.3509, 0.2941], ["O", "4b", 0.1413, 0.7128, 0.7086], ["O", "4b", 0.2215, 0.8655, 0.2027]], "relaxed_in": "r²SCAN", "starting_structure": "a calculated one from the Alexandria database"}, "values": {"infrared_active_lines": 52, "strongest_line_cm-1": 744, "its_intensity_km_per_mol": 1336, "total_intensity_km_per_mol": 13219, "highest_polar_longitudinal_frequency_cm-1": 1361, "lines": [{"frequency_cm-1": 111, "symmetry": "A1 (∥ c)", "relative_intensity": 0, "raman_active": true, "kinetic_energy": "Ge 98%"}, {"frequency_cm-1": 139, "symmetry": "A2", "relative_intensity": null, "raman_active": true, "kinetic_energy": "O 44%, Ge 39%, B 17%"}, {"frequency_cm-1": 144, "symmetry": "B2 (∥ b)", "relative_intensity": 18, "raman_active": true, "kinetic_energy": "Ge 66%, O 25%"}, {"frequency_cm-1": 149, "symmetry": "B2 (∥ b)", "relative_intensity": 0, "raman_active": true, "kinetic_energy": "Ge 88%"}, {"frequency_cm-1": 165, "symmetry": "B1 (∥ a)", "relative_intensity": 4, "raman_active": true, "kinetic_energy": "O 69%, B 26%"}, {"frequency_cm-1": 179, "symmetry": "B1 (∥ a)", "relative_intensity": 15, "raman_active": true, "kinetic_energy": "Ge 61%, O 31%"}, {"frequency_cm-1": 202, "symmetry": "A1 (∥ c)", "relative_intensity": 12, "raman_active": true, "kinetic_energy": "Ge 65%, O 26%"}, {"frequency_cm-1": 212, "symmetry": "A2", "relative_intensity": null, "raman_active": true, "kinetic_energy": "Ge 54%, O 34%"}, {"frequency_cm-1": 247, "symmetry": "A1 (∥ c)", "relative_intensity": 0, "raman_active": true, "kinetic_energy": "O 94%"}, {"frequency_cm-1": 258, "symmetry": "B2 (∥ b)", "relative_intensity": 0, "raman_active": true, "kinetic_energy": "O 96%"}, {"frequency_cm-1": 270, "symmetry": "A2", "relative_intensity": null, "raman_active": true, "kinetic_energy": "O 88%"}, {"frequency_cm-1": 286, "symmetry": "B2 (∥ b)", "relative_intensity": 0, "raman_active": true, "kinetic_energy": "O 80%, B 19%"}, {"frequency_cm-1": 286, "symmetry": "B1 (∥ a)", "relative_intensity": 0, "raman_active": true, "kinetic_energy": "O 96%"}, {"frequency_cm-1": 301, "symmetry": "A1 (∥ c)", "relative_intensity": 0, "raman_active": true, "kinetic_energy": "O 85%"}, {"frequency_cm-1": 324, "symmetry": "A2", "relative_intensity": null, "raman_active": true, "kinetic_energy": "O 90%"}, {"frequency_cm-1": 327, "symmetry": "B2 (∥ b)", "relative_intensity": 2, "raman_active": true, "kinetic_energy": "O 72%, B 18%"}, {"frequency_cm-1": 367, "symmetry": "A1 (∥ c)", "relative_intensity": 1, "raman_active": true, "kinetic_energy": "O 92%"}, {"frequency_cm-1": 403, "symmetry": "A2", "relative_intensity": null, "raman_active": true, "kinetic_energy": "O 90%"}, {"frequency_cm-1": 430, "symmetry": "B1 (∥ a)", "relative_intensity": 4, "raman_active": true, "kinetic_energy": "O 76%, B 24%"}, {"frequency_cm-1": 438, "symmetry": "A1 (∥ c)", "relative_intensity": 0, "raman_active": true, "kinetic_energy": "O 95%"}, {"frequency_cm-1": 461, "symmetry": "B2 (∥ b)", "relative_intensity": 0, "raman_active": true, "kinetic_energy": "O 87%"}, {"frequency_cm-1": 486, "symmetry": "B1 (∥ a)", "relative_intensity": 1, "raman_active": true, "kinetic_energy": "O 95%"}, {"frequency_cm-1": 490, "symmetry": "A2", "relative_intensity": null, "raman_active": true, "kinetic_energy": "O 55%, B 45%"}, {"frequency_cm-1": 493, "symmetry": "B2 (∥ b)", "relative_intensity": 2, "raman_active": true, "kinetic_energy": "O 95%"}, {"frequency_cm-1": 505, "symmetry": "A1 (∥ c)", "relative_intensity": 0, "raman_active": true, "kinetic_energy": "O 81%, B 19%"}, {"frequency_cm-1": 533, "symmetry": "A2", "relative_intensity": null, "raman_active": true, "kinetic_energy": "O 71%, B 29%"}, {"frequency_cm-1": 557, "symmetry": "B2 (∥ b)", "relative_intensity": 3, "raman_active": true, "kinetic_energy": "O 92%"}, {"frequency_cm-1": 560, "symmetry": "A1 (∥ c)", "relative_intensity": 0, "raman_active": true, "kinetic_energy": "O 79%, B 21%"}, {"frequency_cm-1": 611, "symmetry": "A2", "relative_intensity": null, "raman_active": true, "kinetic_energy": "O 66%, B 34%"}, {"frequency_cm-1": 622, "symmetry": "B1 (∥ a)", "relative_intensity": 3, "raman_active": true, "kinetic_energy": "O 76%, B 23%"}, {"frequency_cm-1": 627, "symmetry": "B1 (∥ a)", "relative_intensity": 6, "raman_active": true, "kinetic_energy": "B 55%, O 45%"}, {"frequency_cm-1": 636, "symmetry": "A1 (∥ c)", "relative_intensity": 0, "raman_active": true, "kinetic_energy": "O 67%, B 32%"}, {"frequency_cm-1": 639, "symmetry": "B2 (∥ b)", "relative_intensity": 6, "raman_active": true, "kinetic_energy": "O 89%"}, {"frequency_cm-1": 650, "symmetry": "A2", "relative_intensity": null, "raman_active": true, "kinetic_energy": "B 60%, O 40%", "motion": "stretches B–O"}, {"frequency_cm-1": 655, "symmetry": "A1 (∥ c)", "relative_intensity": 26, "raman_active": true, "kinetic_energy": "O 62%, B 38%"}, {"frequency_cm-1": 672, "symmetry": "B1 (∥ a)", "relative_intensity": 14, "raman_active": true, "kinetic_energy": "O 73%, B 27%"}, {"frequency_cm-1": 721, "symmetry": "A1 (∥ c)", "relative_intensity": 10, "raman_active": true, "kinetic_energy": "B 59%, O 41%", "motion": "stretches B–O"}, {"frequency_cm-1": 726, "symmetry": "B2 (∥ b)", "relative_intensity": 55, "raman_active": true, "kinetic_energy": "B 53%, O 47%"}, {"frequency_cm-1": 735, "symmetry": "A2", "relative_intensity": null, "raman_active": true, "kinetic_energy": "O 51%, B 49%", "motion": "stretches B–O"}, {"frequency_cm-1": 744, "symmetry": "A1 (∥ c)", "relative_intensity": 100, "raman_active": true, "kinetic_energy": "O 58%, B 42%", "motion": "stretches B–O"}, {"frequency_cm-1": 756, "symmetry": "A2", "relative_intensity": null, "raman_active": true, "kinetic_energy": "O 79%, B 21%"}, {"frequency_cm-1": 789, "symmetry": "B1 (∥ a)", "relative_intensity": 80, "raman_active": true, "kinetic_energy": "O 59%, B 40%", "motion": "stretches B–O"}, {"frequency_cm-1": 795, "symmetry": "B1 (∥ a)", "relative_intensity": 1, "raman_active": true, "kinetic_energy": "O 63%, B 37%", "motion": "stretches B–O"}, {"frequency_cm-1": 797, "symmetry": "B2 (∥ b)", "relative_intensity": 83, "raman_active": true, "kinetic_energy": "O 54%, B 46%", "motion": "stretches B–O"}, {"frequency_cm-1": 810, "symmetry": "A2", "relative_intensity": null, "raman_active": true, "kinetic_energy": "O 81%, B 19%", "motion": "stretches B–O"}, {"frequency_cm-1": 819, "symmetry": "A1 (∥ c)", "relative_intensity": 24, "raman_active": true, "kinetic_energy": "O 86%"}, {"frequency_cm-1": 822, "symmetry": "B2 (∥ b)", "relative_intensity": 17, "raman_active": true, "kinetic_energy": "O 83%, B 17%", "motion": "stretches B–O"}, {"frequency_cm-1": 862, "symmetry": "B2 (∥ b)", "relative_intensity": 11, "raman_active": true, "kinetic_energy": "O 73%, B 27%", "motion": "stretches B–O"}, {"frequency_cm-1": 865, "symmetry": "B1 (∥ a)", "relative_intensity": 28, "raman_active": true, "kinetic_energy": "B 51%, O 49%", "motion": "stretches B–O"}, {"frequency_cm-1": 869, "symmetry": "A1 (∥ c)", "relative_intensity": 2, "raman_active": true, "kinetic_energy": "O 62%, B 38%"}, {"frequency_cm-1": 885, "symmetry": "B1 (∥ a)", "relative_intensity": 43, "raman_active": true, "kinetic_energy": "O 68%, B 32%", "motion": "stretches B–O"}, {"frequency_cm-1": 924, "symmetry": "A2", "relative_intensity": null, "raman_active": true, "kinetic_energy": "O 54%, B 46%", "motion": "stretches B–O"}, {"frequency_cm-1": 933, "symmetry": "B1 (∥ a)", "relative_intensity": 49, "raman_active": true, "kinetic_energy": "B 56%, O 44%", "motion": "stretches B–O"}, {"frequency_cm-1": 945, "symmetry": "A2", "relative_intensity": null, "raman_active": true, "kinetic_energy": "B 64%, O 36%", "motion": "stretches B–O"}, {"frequency_cm-1": 949, "symmetry": "B2 (∥ b)", "relative_intensity": 48, "raman_active": true, "kinetic_energy": "B 65%, O 35%", "motion": "stretches B–O"}, {"frequency_cm-1": 952, "symmetry": "B2 (∥ b)", "relative_intensity": 35, "raman_active": true, "kinetic_energy": "B 80%, O 20%", "motion": "stretches B–O"}, {"frequency_cm-1": 979, "symmetry": "A1 (∥ c)", "relative_intensity": 14, "raman_active": true, "kinetic_energy": "B 63%, O 37%", "motion": "stretches B–O"}, {"frequency_cm-1": 986, "symmetry": "A1 (∥ c)", "relative_intensity": 19, "raman_active": true, "kinetic_energy": "B 82%, O 18%", "motion": "stretches B–O"}, {"frequency_cm-1": 998, "symmetry": "B1 (∥ a)", "relative_intensity": 8, "raman_active": true, "kinetic_energy": "B 64%, O 36%", "motion": "stretches B–O"}, {"frequency_cm-1": 1018, "symmetry": "B2 (∥ b)", "relative_intensity": 24, "raman_active": true, "kinetic_energy": "B 62%, O 38%", "motion": "stretches B–O"}, {"frequency_cm-1": 1018, "symmetry": "A2", "relative_intensity": null, "raman_active": true, "kinetic_energy": "O 52%, B 47%", "motion": "stretches B–O"}, {"frequency_cm-1": 1100, "symmetry": "A2", "relative_intensity": null, "raman_active": true, "kinetic_energy": "B 81%, O 19%", "motion": "stretches B–O"}, {"frequency_cm-1": 1110, "symmetry": "A1 (∥ c)", "relative_intensity": 54, "raman_active": true, "kinetic_energy": "B 86%", "motion": "stretches B–O"}, {"frequency_cm-1": 1126, "symmetry": "B1 (∥ a)", "relative_intensity": 0, "raman_active": true, "kinetic_energy": "B 72%, O 28%", "motion": "stretches B–O"}, {"frequency_cm-1": 1136, "symmetry": "B2 (∥ b)", "relative_intensity": 3, "raman_active": true, "kinetic_energy": "B 78%, O 22%", "motion": "stretches B–O"}, {"frequency_cm-1": 1194, "symmetry": "A2", "relative_intensity": null, "raman_active": true, "kinetic_energy": "O 51%, B 49%", "motion": "stretches B–O"}, {"frequency_cm-1": 1205, "symmetry": "A1 (∥ c)", "relative_intensity": 59, "raman_active": true, "kinetic_energy": "O 53%, B 47%", "motion": "stretches B–O"}, {"frequency_cm-1": 1224, "symmetry": "B1 (∥ a)", "relative_intensity": 96, "raman_active": true, "kinetic_energy": "B 57%, O 42%", "motion": "stretches B–O"}, {"frequency_cm-1": 1354, "symmetry": "B2 (∥ b)", "relative_intensity": 5, "raman_active": true, "kinetic_energy": "B 64%, O 36%", "motion": "stretches B–O"}]}, "ground_state": {"method": "r²SCAN", "program": "dft", "energy_above_hull_meV_per_atom": 33, "magnetic_order": "none"}, "notes_on_the_results": {"notes": ["The second strongest line, at 1224 cm⁻¹, is 96% as strong as the strongest, so a small error could make them change places.", "The Born charges, as means over directions and each element's atoms, are 3.01 for Ge, 2.63 for B and −1.93 for O. A line's dipole needn't follow from the mean Born charges, since their principal values run from 2.15 to 3.13 for B and from −2.69 to −1.01 for O."]}, "run_times": {"this_property": ["r²SCAN DFPT Γ-point phonons, permittivity and Born charges with their ground state (24 atoms, 60 k-points, further k-points of its own for the field's response): 32 s on 16 vCPUs (AMD EPYC)."]}}